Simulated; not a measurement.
{"formula": "Ta5Ge3", "space_group": "I4/mcm", "property": "relaxed structure and ground state", "method": {"name": "PBEsol", "program": "dft", "in_general": "The crystal is relaxed with density functional theory in a plane-wave PAW code, using PBEsol, a GGA functional, with spin. DFT starts from a learned potential's guess (PET-MAD or PET-OMat) where that lies near the starting structure, and from the starting structure too where the guess goes far. A few collinear magnetic orders are tried wherever a moment survives, and the relaxation keeps the starting symmetry unless such an order lowers it. All this is at 0 K, for perfectly ordered crystals, without zero-point energy, spin–orbit coupling, a Hubbard U or long-range dispersion forces."}, "values": {"volume_Å3_per_atom": 16.28, "density_g_per_cm3": 14.31, "formation_energy_eV_per_atom": -0.432, "band_gap_eV": 0.0, "magnetic_order": "none"}, "structure": {"cell": {"a": 6.599, "c": 11.964}, "sites": [["Ta", "4c", 0, 0, 0], ["Ta", "16l", 0.1606, 0.6606, 0.1541], ["Ge", "4a", 0, 0, 0.25], ["Ge", "8h", 0.3637, 0.8637, 0]], "relaxed_in": "PBEsol", "starting_structure": "a calculated one from the Materials Project", "before_relaxation": {"space_group": "I4/mcm", "cell": {"a": 6.635, "c": 12.017}, "sites": [["Ta", "4c", 0, 0, 0], ["Ta", "16l", 0.1608, 0.6608, 0.1538], ["Ge", "4a", 0, 0, 0.25], ["Ge", "8h", 0.3641, 0.8641, 0]]}}, "notes_on_the_results": {"notes": ["Relaxed Ta₅Ge₃: space group I4/mcm, 16 atoms in the primitive cell, 16.28 Å³ per atom, 14.31 g/cm³", "Neighbours: Ta1 has 6 Ge (4 at 2.56 and 2 at 2.99 Å) and 8 Ta at 3.09 Å. Ta2 has 5 Ge (1 at 2.64, 2 at 2.69 and 2 at 2.73 Å) and 10 Ta (6 at 2.84 to 3.12 and 4 at 3.50 Å). Ge1 has 10 Ta (8 at 2.73 and 2 at 2.99 Å). Ge2 has 1 Ge at 2.54 Å and 8 Ta (2 at 2.56, 2 at 2.64 and 4 at 2.69 Å).", "Formation energy: −0.432 eV per atom, from bcc Ta (space group Im-3m) and Ge (space group Fd-3m).", "Magnetism: no moments. No lower state came from starting with parallel spins.", "Band gap (PBEsol): none, so it is a metal. The density of states at the Fermi level, averaged over about 0.1 eV, is 0.41 per eV per atom."]}, "run_times": {"this_calculation": ["PBEsol single point, 5 runs (16 atoms): from 10 s (147 k-points, light settings) to 30 s (432 k-points) on 4 vCPUs (AMD EPYC), summing to 93 s.", "PBEsol relaxation (16 atoms, 144 k-points, 5 steps): 29 s on 4 vCPUs (AMD EPYC).", "PBEsol single point with band energies (16 atoms, 200 k-points, bands at 90 k-points): 12 s on 16 vCPUs (AMD EPYC).", "Together these used 11 vCPU-minutes."]}}